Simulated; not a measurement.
{"formula": "Ba2NiF6", "space_group": "P-3m1", "property": "band gap and magnetic moments under pressure", "method": {"name": "r²SCAN+U (U = 2.4 eV on Ni), from cells of slightly less and more volume with the shape and atoms relaxed, at 0 K", "program": "dft", "known_error": "In our tests of r²SCAN on nine mostly stiff crystals without moments, the gap's dE/d ln V was on average 1.0 eV from the measured one and its dE/dP 7 meV per GPa, though a soft crystal's error per GPa can be many times that, and those tests say nothing of a magnet's slopes."}, "notes": ["The remaining notes are on the crystal's structure and ground state.", "In our tests on five chlorides and bromides, the gap in r²SCAN with a U was up to 1.5 eV too narrow. We have tested no fluoride, whose gap may be several eV too narrow.", "r²SCAN+U can choose the wrong magnetic order, or give one to a crystal that really has none."], "caution": "Some of these results are doubtful; see the notes after them.", "structure": {"cell": {"a": 5.745, "c": 4.515}, "sites": [["Ba", "2d", "1/3", "2/3", 0.2678], ["Ni", "1a", 0, 0, 0], ["F", "6i", 0.1715, 0.8285, 0.7665]], "relaxed_in": "r²SCAN+U (U = 2.4 eV on Ni)", "starting_structure": "a calculated one from the Alexandria database"}, "values": {"gap_slope_with_pressure_meV_per_GPa": 5.5, "gap_slope_with_log_volume_eV": -0.44, "least_direct_gap_slope_with_log_volume_eV": -0.42, "log_moment_slope_with_log_volume": -0.01, "hydrostatic_bulk_modulus_GPa": 81.1}, "ground_state": {"method": "r²SCAN+U", "program": "dft", "energy_above_hull_meV_per_atom": 0, "band_gap_eV": 5.46, "magnetic_order": "antiferromagnetic", "kind_of_order_is_decided_in_this_method": false}, "notes_on_the_results": {"notes": ["With 2% less and more volume (steps of 0.02 in ln V), and the shape and atoms relaxed, in the same magnetic order, the pressure changes by +1.70 and −1.54 GPa, which is a bulk modulus of 81.1 GPa. Each 1% of volume changes a by 0.33% and c by 0.34%.", "The r²SCAN+U gap changes by +8 meV when squeezed and by −9 meV when stretched, so dE/d ln V is −0.44 eV and dE/dP is 5.5 meV per GPa.", "The least direct gap changes by +8 meV when squeezed and by −9 meV when stretched, so its dE/d ln V is −0.42 eV and its dE/dP is 5.2 meV per GPa.", "The integral of the spin density's size, which is 0.23 μB per atom, changes by +0.02% when squeezed and by −0.02% when stretched, so d ln m/d ln V is −0.01.", "A slope of under 1 eV in the volume is within the method's error, so even its sign is unsure.", "The remaining notes are on the crystal's structure and ground state.", "The magnetic order is undecided, since the lowest states are too close to rank with confidence.", "The gap depends on the order: in r²SCAN+U and on the same k-points, another state, with a net moment of 2.0 μB per formula unit, has a gap that is 0.09 eV narrower."]}, "run_times": {"this_property": ["r²SCAN+U relaxation in a fixed cell, 7 runs (18 atoms, 160 k-points, spin-polarised): from 19 s (1 step) to 32 s (4 steps) on 16 vCPUs (AMD EPYC), summing to 3.1 min.", "r²SCAN+U single point with band energies, 3 runs (18 atoms, 160 k-points, bands at 59 k-points, spin-polarised): 20 to 25 s each on 16 vCPUs (AMD EPYC), summing to 65 s.", "Together these used 67 vCPU-minutes."]}}